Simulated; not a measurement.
{"formula": "Ag7Ga5", "space_group": "C2/m", "property": "relaxed structure and formation energy", "method": {"name": "r²SCAN", "program": "dft", "known_error": "On alloys and other crystals with few anions or none in our tests, it missed measured formation enthalpies by 0.05 eV per atom and volumes by 1.5% on average. Its competing phases and elements may have used any of our builds. Put on one zero, their energies agreed within 0.13 meV per atom in nine of ten, but about one magnetic run in fifty ended in another state."}, "notes": ["A learned potential took the relaxation's first steps, and DFT finished it. No distortion of lower symmetry was looked for, except any that an order of spins or orbitals brings, so the crystal may be unstable against one.", "The hull is built from a list of measured and predicted phases of these elements, in the same method. Most of those were relaxed by a learned potential and then loosely by DFT, which in a few left the potential's cell as it was.", "In our tests the cohesive energies of 22 transition metals missed by 0.4 eV per atom on average, and a compound carries its elements' errors in proportion.", "The states at the Fermi level are averaged over about 0.1 eV.", "A label such as Ag1 counts that element's sites, in the structure's order.", "The formation energy is relative to fcc Ag and α-Ga.", "Our list of phases has no other structure of this formula, so none was compared."], "values": {"formation_energy_eV_per_atom": 0.029, "energy_above_hull_meV_per_atom": 40, "cohesive_energy_eV_per_atom": 2.83, "band_gap_eV": 0.0, "states_at_fermi_level_per_eV_per_atom": 0.27, "unenhanced_sommerfeld_coefficient_mJ_per_K2_per_mol_of_atoms": 0.65, "density_g_per_cm3": 8.99, "volume_Å3_per_atom": 16.98, "magnetic_order": "none", "dimensions_of_bonding": 3, "is_polar": false, "nearest_neighbours_Å": {"Ag–Ga": 2.72}, "neighbours": {"Ag1": "6 Ga (2 at 2.75 and 4 at 2.86 Å) and 6 Ag (4 at 2.91 and 2 at 3.05 Å) [cuboctahedron]", "Ag2": "7 Ga at 2.72 to 2.89 Å and 5 Ag (1 at 2.83, 2 at 2.89 and 2 at 3.05 Å) [anticuboctahedron]", "Ag3": "5 Ga (2 at 2.79, 1 at 2.86 and 2 at 2.88 Å) and 7 Ag at 2.83 to 3.05 Å [cuboctahedron]", "Ag4": "4 Ga (1 at 2.73, 1 at 2.82 and 2 at 2.87 Å) and 8 Ag at 2.86 to 3.05 Å [anticuboctahedron]", "Ga1": "10 Ag (2 at 2.82, 4 at 2.88 and 4 at 2.89 Å) and 2 Ga at 3.05 Å [cuboctahedron]", "Ga2": "8 Ag at 2.75 to 2.88 Å and 4 Ga (2 at 2.92 and 2 at 3.05 Å) [anticuboctahedron]", "Ga3": "6 Ag at 2.72 to 2.86 Å and 6 Ga (4 at 2.92 and 2 at 3.05 Å) [cuboctahedron]"}, "lowest_mixture_of_other_formulas": [{"formula": "Ag3Ga", "space_group": "R3", "share_of_atoms": 0.778, "formation_energy_eV_per_atom": -0.014, "structure_is_by_analogy": true}, {"formula": "Ga", "share_of_atoms": 0.222}], "energy_above_that_mixture_meV_per_atom": 40}, "structure": {"cell": {"a": 14.661, "b": 3.051, "c": 10.505, "beta": 119.85}, "sites": [["Ag", "2a", 0, 0, 0], ["Ag", "4i", 0.1433, 0, 0.7556], ["Ag", "4i", 0.1686, 0, 0.5059], ["Ag", "4i", 0.4728, 0, 0.7471], ["Ga", "2d", 0, 0.5, 0.5], ["Ga", "4i", 0.1925, 0, 0.2519], ["Ga", "4i", 0.3356, 0, 0.0016]], "relaxed_in": "r²SCAN", "before_relaxation": {"source": "a calculated one from the Alexandria database", "space_group": "C2/m", "cell": {"a": 14.8, "b": 3.064, "c": 10.74, "beta": 119.72}, "sites": [["Ag", "2a", 0, 0, 0], ["Ag", "4i", 0.1444, 0, 0.7554], ["Ag", "4i", 0.1677, 0, 0.5048], ["Ag", "4i", 0.4724, 0, 0.7478], ["Ga", "2d", 0, 0.5, 0.5], ["Ga", "4i", 0.1932, 0, 0.2534], ["Ga", "4i", 0.3362, 0, 0.0037]]}}, "notes_on_the_results": {"notes": ["The relaxed crystal is itself among the listed phases, one from Alexandria.", "No lower state came from starting with parallel spins.", "Its electrons could fill whole bands, but these overlap the next by at least 1.58 eV."]}, "run_times": {"relaxation_and_ground_state": ["The learned potential PET-MAD, first guess at the structure, which DFT may not use (12 atoms): 12 s on 4 vCPUs (AMD EPYC).", "r²SCAN single point, 2 runs (12 atoms): 17 s (192 k-points, light settings) and 20 s (54 k-points, spin-polarised) on 4 vCPUs (AMD EPYC).", "r²SCAN single point, 3 runs (12 atoms): from 9 s to 12 s (both of those: 192 k-points, spin-polarised, light settings) on 16 vCPUs (AMD EPYC), summing to 32 s.", "r²SCAN relaxation, 2 runs (12 atoms): 16 s (225 k-points, 7 steps) and 30 s (432 k-points, 8 steps) on 16 vCPUs (AMD EPYC).", "r²SCAN single point with band energies (12 atoms, 240 k-points, bands at 314 k-points): 24 s on 16 vCPUs (AMD EPYC).", "Together these used 30 vCPU-minutes."]}}